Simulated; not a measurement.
{"formula": "C19H12ClF3O3", "space_group": "P-1", "property": "spin–orbit splittings at the band edges", "method": {"name": "r²SCAN with spin–orbit coupling", "program": "dft", "known_error": "In our tests on 11 semiconductors with no atom heavier than tellurium, r²SCAN's split-off energies were typically 5% under the measured ones (in Carrier and Wei, arXiv:cond-mat/0403409), while its gaps are usually too narrow, and its spin splittings have had only one test against measurement (Sakano et al., arXiv:1205.3005)."}, "notes": ["The bands, and so the gap, were made self-consistent with spin–orbit coupling, with no atom moved.", "The crystal has an inversion, which with time reversal keeps every level twofold, so no band's spins are split.", "Coordinates of k are in the reciprocal axes of the conventional cell.", "The remaining notes are on the crystal's structure and ground state.", "In a crystal of molecules, the gap in r²SCAN+rVV10 was typically 35 to 45% narrower than by G₀W₀ in our tests."], "structure": {"cell": {"a": 7.941, "b": 9.191, "c": 12.078, "alpha": 89.63, "beta": 112.01, "gamma": 105.02}, "sites": [["C", "2i", 0.0918, 0.2152, 0.233], ["C", "2i", 0.1187, 0.1995, 0.1428], ["C", "2i", 0.1488, 0.6425, 0.3421], ["C", "2i", 0.1518, 0.1779, 0.0346], ["C", "2i", 0.1751, 0.6382, 0.2353], ["C", "2i", 0.1795, 0.7865, 0.5268], ["C", "2i", 0.2009, 0.7804, 0.4093], ["C", "2i", 0.2381, 0.2069, 0.8313], ["C", "2i", 0.2514, 0.3346, 0.8991], ["C", "2i", 0.2549, 0.7713, 0.1951], ["C", "2i", 0.2671, 0.6298, 0.0239], ["C", "2i", 0.2792, 0.9145, 0.3703], ["C", "2i", 0.2762, 0.2214, 0.7281], ["C", "2i", 0.2916, 0.7711, 0.0829], ["C", "2i", 0.3046, 0.4814, 0.8635], ["C", "2i", 0.3058, 0.9093, 0.2637], ["C", "2i", 0.3162, 0.6217, 0.9265], ["C", "2i", 0.3296, 0.3648, 0.6935], ["C", "2i", 0.3456, 0.4929, 0.7601], ["H", "2i", 0.0206, 0.1148, 0.9617], ["H", "2i", 0.0688, 0.2284, 0.3134], ["H", "2i", 0.0881, 0.539, 0.3731], ["H", "2i", 0.132, 0.5294, 0.1842], ["H", "2i", 0.1992, 0.0948, 0.8584], ["H", "2i", 0.2196, 0.527, 0.0588], ["H", "2i", 0.2573, 0.115, 0.0505], ["H", "2i", 0.2651, 0.122, 0.6755], ["H", "2i", 0.3192, 0.0221, 0.423], ["H", "2i", 0.3683, 1.0118, 0.2326], ["H", "2i", 0.3796, 0.8335, 0.9364], ["H", "2i", 0.3882, 0.6039, 0.7325], ["O", "2i", 0.2164, 0.3249, 0.0003], ["O", "2i", 0.3481, 0.8955, 0.0454], ["O", "2i", 0.3799, 0.748, 0.8833], ["Cl", "2i", 0.3769, 0.3833, 0.5641], ["F", "2i", 0.0831, 0.653, 0.5475], ["F", "2i", 0.0884, 0.8891, 0.5351], ["F", "2i", 0.3491, 0.8274, 0.62]], "relaxed_in": "r²SCAN+rVV10", "starting_structure": "a measured one from the Crystallography Open Database"}, "values": {"r²SCAN_gap_without_the_coupling_eV": 2.21, "r²SCAN_gap_with_the_coupling_eV": 2.21, "valence_top_at": "near k = (0.5, 0, −0.17)", "conduction_bottom_at": "Γ", "valence_spin_splitting_meV": 0, "valence_spin_splitting_coefficient_α_eV_Å": 0, "conduction_spin_splitting_meV": 0, "conduction_spin_splitting_coefficient_α_eV_Å": 0}, "ground_state": {"method": "r²SCAN+rVV10", "program": "dft", "energy_above_hull_meV_per_atom": 324, "magnetic_order": "none"}, "notes_on_the_results": {"notes": ["Without the coupling, neither edge is a threefold level that lies clear of the other bands, so no split-off energy is given.", "The remaining notes are on the crystal's structure and ground state.", "Its volume ends 8% smaller than in the measured structure from which it began. The calculation leaves out thermal and zero-point expansion."]}, "run_times": {"this_property": ["r²SCAN single point, 2 runs (76 atoms): 7 s (12 k-points) and 63 s (60 k-points) on 16 vCPUs (Intel Xeon).", "r²SCAN single point with band energies, 3 runs (76 atoms, 12 k-points): from 8 s (bands at 15 k-points) to 34 s (bands at 69 k-points) on 16 vCPUs, summing to 67 s.", "r²SCAN+SOC single point with band energies (76 atoms, 12 k-points, with a search for the band edges over many further k-points): 63 s on 16 vCPUs (Intel Xeon).", "Together these used 53 vCPU-minutes."]}}